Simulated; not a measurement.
{"formula": "LaTaN3", "space_group": "C2/m", "property": "refractive index and optical absorption", "method": {"name": "r²SCAN by independent particles, moved to HSE06's gap, without excitons, local fields, phonons or spin–orbit coupling", "program": "dft", "known_error": "In our tests on 54 crystals with direct gaps over 1.2 eV, it missed the refractive index measured below the gap by 3% on average, while Abbe numbers were about a quarter too high, and absorption near the edge was often only half the measured."}, "notes": ["r²SCAN misplaces the f levels of La, so the transitions from or to them are unreliable.", "The onsets share the error of HSE06's gap. In our tests on 150 semiconductors to which it gave 1 to 4 eV, HSE06 missed the measured gap by 0.3 eV on average, and was up to about 1 eV too narrow in ionic ones.", "Coordinates of k are in the reciprocal axes of the conventional cell.", "The remaining notes are on the crystal's structure and ground state.", "The gap in r²SCAN is typically 20 to 30% too narrow, by our tests."], "caution": "Some of these results are doubtful; see the notes after them.", "values": {"refractive_index_at_long_wavelengths": 2.71, "electronic_permittivity": 7.36, "refractive_index_at_589_nm": 3.04, "refractive_index_at_589_nm_by_polarisation": {"along b": 2.86, "nearly perpendicular to the ab plane": 2.91, "at 3° from a": 3.34}, "birefringence_at_long_wavelengths": 0.17, "birefringence_at_589_nm": 0.476, "abbe_number": null, "onset_of_direct_absorption_at_1_per_μm_eV": 2.03, "onset_above_band_gap_eV": 0.22, "onset_of_direct_absorption_at_10_per_μm_eV": 3.01, "direct_absorption_at_589_nm_per_μm": 3.1, "efficiency_of_an_ideal_solar_cell_0.5_μm_thick_by_direct_absorption_percent": 18.7}, "structure": {"cell": {"a": 11.866, "b": 4.003, "c": 6.441, "beta": 104.26}, "sites": [["La", "4i", 0.1186, 0, 0.3364], ["Ta", "4i", 0.3492, 0, 0.1174], ["N", "4i", 0.1697, 0, 0.9748], ["N", "4i", 0.3389, 0, 0.4051], ["N", "4i", 0.4762, 0, 0.8814]], "relaxed_in": "r²SCAN", "starting_structure": "a calculated one from the Alexandria database"}, "ground_state": {"method": "r²SCAN", "program": "dft", "energy_above_hull_meV_per_atom": 89, "magnetic_order": "none"}, "notes_on_the_results": {"notes": ["Every transition is moved up by 0.64 eV, which makes the least direct gap 2.03 eV, as in HSE06. The band gap in HSE06 is 1.81 eV, and without phonons nothing is absorbed between the two.", "The transition across r²SCAN's least direct gap, at the zone-boundary point k = (0.5, 0.5, 0), is weak: its Kane energy 2|p|²/m is 0.55 eV, as a mean over polarisations. The first transition at that point whose mean Kane energy is 1 eV or more lies 2.01 eV higher.", "Some polarisation reaches 1 per μm at 2.03 eV, and at 2.49 eV all of them do, a spread of 0.46 eV. The first polarisation lies at 25° from a and the last nearly perpendicular to the ab plane, 59° apart.", "Up to 9 eV, the mean ε₂, smoothed by 0.1 eV, has a peak of 9.8 at 5.5 eV.", "Light of 589 nm lies above the direct gap, so the index there is the real part of a complex one, which we haven't tested and which can change fast with the wavelength. The mean index rises by 0.0889 from 656 to 486 nm, for an Abbe number of 22.9, which doesn't count, since the crystal absorbs at or near those wavelengths.", "Sunlight (AM1.5G) offers 19.3 mA/cm² above the band gap of 1.81 eV, of which a film 500 nm thick on a mirror, with no reflection at its front, absorbs 13.5 by direct transitions. With only the radiative loss of a perfect absorber with that gap, a film's efficiency would be 18.7%.", "The remaining notes are on the crystal's structure and ground state.", "Another structure of this formula, one from the Materials Project in space group P2_1/c, lies 29 meV per atom below the crystal."]}, "run_times": {"this_property": ["HSE06 single point with band energies (10 atoms, 135 k-points, bands at 3 k-points): 33 s on 16 vCPUs (Intel Xeon).", "r²SCAN single point with independent-particle optics (10 atoms, 120 k-points, 60-point k-mesh for the optics, 105 bands, k·p interpolation between the k-points): 1.7 min on 4 vCPUs (Intel Xeon).", "r²SCAN single point with independent-particle optics (10 atoms, 120 k-points, 1 k-point for the optics, 48 empty bands): 38 s on 4 vCPUs (Intel Xeon).", "Together these used 18 vCPU-minutes."]}}